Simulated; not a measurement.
{"formula": "Pa2NHSe2", "space_group": "Ibam", "property": "plasma frequency and Fermi velocity", "method": {"name": "r²SCAN", "program": "The DFT code and BoltzTraP2 26.3.1", "known_error": "In our tests on 28 metals, its plasma frequencies missed the measured ones by 13% in the median and were mostly too high, most of all in the magnets Fe and FeSn, at 1.7 and 2.6 times the measured."}, "notes": ["BoltzTraP2 interpolated the bands from 408 irreducible k-points. The sums over the Fermi surface are at 300 K, without spin–orbit coupling. The plasma frequency is Drude's, unscreened. All electrons are taken to have one mean free path λ, which isn't calculated. Correlations that make electrons heavier are left out.", "In reality an actinide's 5f bands are much changed by spin–orbit coupling and by correlation, which are left out, so these figures are only a rough guide wherever those bands reach the Fermi level.", "These are the figures of the magnetic order that is given, and can change much with that order.", "The remaining notes are on the crystal's structure and ground state.", "Few compounds of Pa have been made, so a missing competing phase is likelier than usual.", "A partly filled 5f shell has several states in r²SCAN, and a calculation can end in one that is up to 0.1 eV per atom above the lowest, with another gap and another ranking of the magnetic orders. In our tests, r²SCAN's volumes for metals with moments on uranium, plutonium or americium ran from 6% too small to 15% too large.", "The ground state's moments on protactinium are the spins alone, without the orbital moments that spin–orbit coupling brings. The real moments on protactinium, and their order, may be quite different, and in many such metals they vanish.", "DFT can miss strong correlation in the 5f bands of protactinium, so the real states at the Fermi level may be quite different.", "r²SCAN can give a metal moments that are too large, or that the real one lacks, and can choose the wrong order."], "caution": "Some of these results are doubtful; see the notes after them.", "structure": {"cell": {"a": 5.504, "b": 13.95, "c": 5.625}, "sites": [["Pa", "8j", 0.2263, 0.0954, 0], ["N", "4a", 0, 0, 0.25], ["H", "4b", 0.5, 0, 0.25], ["Se", "8j", 0.231, 0.3226, 0]], "relaxed_in": "r²SCAN", "starting_structure": "a calculated one from the Alexandria database"}, "values": {"plasma_frequency_eV": 1.03, "rms_fermi_velocity_1e5_m_per_s": 1.71, "resistivity_times_mean_free_path_1e-16_ohm_m2": 85.3, "lowest_plasma_frequency_eV": 0.22, "highest_plasma_frequency_eV": 1.31, "resistivity_times_mean_free_path_along_best_axis_1e-16_ohm_m2": 50.3, "resistivity_times_mean_free_path_along_worst_axis_1e-16_ohm_m2": null, "spin_polarisation_of_current_percent": 50}, "ground_state": {"method": "r²SCAN", "program": "dft", "energy_above_hull_meV_per_atom": 14, "magnetic_order": "ferromagnetic", "kind_of_order_is_decided_in_this_method": false}, "notes_on_the_results": {"notes": ["The plasma frequency is 1.31 eV along c, 1.17 along a and 0.22 along b, with a root mean square of 1.03.", "The resistivity times λ is 50.3 × 10⁻¹⁶ Ω m² along c, 68.4 along a and 1500 along b, with a harmonic mean of 85.3. A product of over 999 isn't given as a value, since it is only rough, and the k-mesh's noise can make it far too low.", "The mean plasma frequency is 0.89 eV for the majority spin and 0.51 eV for the minority spin, which add in squares. In these sums the two spins have 0.21 and 0.04 states per eV and atom, with root-mean-square velocities of 1.61 and 2.17 × 10⁵ m/s. With one relaxation time, the current's spin polarisation is 50%, in favour of the majority spin.", "In this method it has few carriers, whose number rests on a slight overlap of the bands, so these figures are only rough.", "The remaining notes are on the crystal's structure and ground state.", "The magnetic order is undecided, since the lowest states are too close to rank with confidence.", "Spin–orbit coupling takes the ground state's density of states at the Fermi level from 0.29 to 0.53 per eV per atom. So large a change may come from a sharp peak, and is then unreliable."]}, "run_times": {"this_property": ["r²SCAN single point with band energies, 5 runs (12 atoms, 400 k-points, spin-polarised): from 45 s (bands at 408 k-points) to 1.8 min (bands at 320 k-points) on 16 vCPUs (Intel Xeon), summing to 5.9 min.", "BoltzTraP2, band interpolation and Boltzmann transport, 3 runs (12 atoms, 12 bands): from 4 s (65 irreducible k-points) to 6 s (408 irreducible k-points) on 4 vCPUs (AMD EPYC), summing to 15 s.", "Together these used 95 vCPU-minutes."]}}